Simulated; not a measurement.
{"formula": "Yb(SeO3)F", "space_group": "P2_1/c", "property": "electronic permittivity and Born charges", "method": {"name": "HSE06 perturbation theory, with the ions held, on the structure from r²SCAN, in its magnetic order", "program": "dft", "known_error": "In our tests of HSE06 on 15 magnetic insulators, beside four in which it gave no value or didn't finish, the electronic permittivity was typically 6% from the measured one, and no crystal's mean error was much over 10%, except in two compounds of Eu, whose values were 20 and 51% too high."}, "notes": ["The indices and the reflectance, at normal incidence, hold well below the gap and above the vibrations, and the polarisability is by Clausius and Mossotti's relation. A single permittivity is a mean over directions, and the single index and the reflectance follow from the mean electronic permittivity. The principal indices are listed lowest first, and the birefringence is their spread.", "Tensors have x along a and y in the plane of a and b, and a Born tensor is that of the atom at its site's listed position, with a row for each direction of the field. An element's sites are numbered in the structure's order.", "The structure's stability wasn't tested in HSE06.", "The values leave out spin–orbit coupling.", "The remaining notes are on the crystal's structure and ground state.", "r²SCAN binds trivalent Yb too weakly, by about 0.6 eV for each Yb atom beyond its usual error, and divalent YbCl₂ by 0.4, in our tests against measurement. It also puts Yb's filled 4f levels too high, which narrows the gap of a compound of divalent Yb or closes it.", "Beside the open 4f shell of trivalent Ce, Eu or Yb, the gap in r²SCAN usually opens at the 4f levels, and was 4 to 8 times too narrow in our tests on five oxides.", "r²SCAN can choose the wrong magnetic order, or give one to a crystal that really has none."], "caution": "Some of these results are doubtful; see the notes after them.", "structure": {"cell": {"a": 6.512, "b": 6.893, "c": 7.083, "beta": 98.63}, "sites": [["Yb", "4e", 0.1378, 0.1364, 0.3256], ["Se", "4e", 0.353, 0.6188, 0.2896], ["O", "4e", 0.1776, 0.6941, 0.7792], ["O", "4e", 0.1745, 0.0295, 0.6469], ["O", "4e", 0.4828, 0.1845, 0.3615], ["F", "4e", 0.1632, 0.1205, 0.0243]], "relaxed_in": "r²SCAN", "starting_structure": "a calculated one from the Materials Project"}, "values": {"electronic_permittivity": 3.32, "refractive_index": 1.82, "principal_refractive_indices": [1.749, 1.818, 1.897], "birefringence": 0.148, "reflectance_below_the_gap": 0.085, "electronic_polarisability_Å3_per_formula_unit": 8.18, "electronic_permittivity_tensor": [[3.59, 0, -0.07], [0, 3.3, 0], [-0.07, 0, 3.07]], "born_charges_e": [{"site": "Yb", "mean": 4.0, "tensor": [[4.38, 0.02, 0.05], [0.04, 3.87, -0.24], [-0.23, 0.22, 3.76]]}, {"site": "Se", "mean": 2.95, "tensor": [[3.52, 0.12, -0.37], [0.27, 2.9, 0.29], [-0.17, 0.34, 2.45]]}, {"site": "O1", "mean": -1.8, "tensor": [[-2.06, -0.6, -0.28], [-0.66, -2.4, 0.05], [0.12, 0.47, -0.93]]}, {"site": "O2", "mean": -1.94, "tensor": [[-2.02, 0.15, -0.49], [0.66, -1.89, 0.76], [-0.34, 0.32, -1.91]]}, {"site": "O3", "mean": -1.8, "tensor": [[-2.83, 0.33, 0.9], [0.16, -1.12, -0.32], [0.34, -0.29, -1.46]]}, {"site": "F", "mean": -1.42, "tensor": [[-0.98, 0.04, 0.18], [0.07, -1.35, 0.28], [0.28, 0.14, -1.92]]}]}, "ground_state": {"method": "r²SCAN", "program": "dft", "energy_above_hull_meV_per_atom": 0, "magnetic_order": "ferromagnetic", "kind_of_order_is_decided_in_this_method": false}, "notes_on_the_results": {"notes": ["Where the gap without exact exchange is narrow or closed, as it is here, HSE06's electronic permittivity can be far off.", "The remaining notes are on the crystal's structure and ground state.", "The magnetic order is undecided, since the lowest states are too close to rank with confidence.", "The gap depends on the order: in r²SCAN and on the same k-points, another state, with opposed spins and no net moment, has a gap that is 0.09 eV wider."]}, "run_times": {"this_property": ["HSE06 single point (24 atoms, 36 k-points, spin-polarised): 49 min on 16 vCPUs (Intel Xeon).", "HSE06 DFPT permittivity and Born charges with their ground state (24 atoms, 36 k-points, spin-polarised): 2.0 h on 32 vCPUs (Intel Xeon).", "Together these used 77 vCPU-hours."]}}